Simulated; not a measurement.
{"formula": "La8CoIr2", "space_group": "C2/m", "property": "electric field gradients and quadrupole couplings", "method": {"name": "r²SCAN", "program": "dft", "known_error": "These runs use's own PAW data, which differ from the ground state's."}, "notes": ["The gradients are for atoms at rest. Vzz is the tensor's principal value of largest size. A coupling is the size of eQVzz/h, for the isotope's tabulated quadrupole moment Q (Stone, IAEA, INDC(NDS)-0833, 2021). A site's number counts its element's sites in the structure's order.", "Spin–orbit coupling is left out, which can move the gradients at and beside Ir. In our tests it moved some heavy elements' by next to nothing, and Bi's in Bi₂Se₃ by over half.", "At La1, La2, La3 and Co, a coarser mesh of k-points may change the gradient by up to a quarter, or by 0.04 × 10²¹ V/m² where it is small.", "The remaining notes are on the crystal's structure and ground state.", "r²SCAN puts the magnetic metals Cr, Fe and Co too low in energy beside many of their compounds, so one that has been made can seem unstable, most of all where that element is among its competing phases."], "caution": "Some of these results are doubtful; see the notes after them.", "values": {"sites": {"La1": {"Vzz_1e21_V_per_m2": -5.87, "asymmetry": 0.85, "isotope": "139La", "quadrupole_coupling_size_MHz": 29.2, "highest_NQR_line_MHz": 5.78}, "La2": {"Vzz_1e21_V_per_m2": 4.05, "asymmetry": 0.82, "isotope": "139La", "quadrupole_coupling_size_MHz": 20.2, "highest_NQR_line_MHz": 4.01}, "La3": {"Vzz_1e21_V_per_m2": -5.88, "asymmetry": 0.32, "isotope": "139La", "quadrupole_coupling_size_MHz": 29.3, "highest_NQR_line_MHz": 6.21}, "Co": {"Vzz_1e21_V_per_m2": 8.07, "asymmetry": 0.3, "isotope": "59Co", "quadrupole_coupling_size_MHz": 81.9, "highest_NQR_line_MHz": 17.4}, "Ir": {"Vzz_1e21_V_per_m2": -34.4, "asymmetry": 0.13, "Vzz_axis": "at 85° to its shortest bond (to La)", "isotope": "191Ir", "quadrupole_coupling_size_MHz": 678, "highest_NQR_line_MHz": 340}}}, "structure": {"cell": {"a": 12.509, "b": 8.876, "c": 6.68, "beta": 103.28}, "sites": [["La", "4i", 0.1529, 0, 0.8044], ["La", "4i", 0.4143, 0, 0.2303], ["La", "8j", 0.1312, 0.2042, 0.2872], ["Co", "2a", 0, 0, 0], ["Ir", "4i", 0.3127, 0, 0.5631]], "relaxed_in": "r²SCAN", "starting_structure": "a calculated one from the Alexandria database"}, "ground_state": {"method": "r²SCAN", "program": "dft", "energy_above_hull_meV_per_atom": 55, "magnetic_order": "none"}, "notes_on_the_results": {"notes": ["By Löwdin's projections in the DFT code, Ir's d orbitals hold 8.04 electrons, and dxy + dx²−y² − (dxz + dyz)/2 − dz² is −0.05, with z along the axis of Vzz. These counts move charge from anions to cations, so they compare only between sites with like neighbours, and to about 0.03 electron. A positive imbalance makes Vzz more positive, but uneven p orbitals, which aren't counted, often outweigh it.", "The gradient at Ir is less sure than the known error says.", "Where the asymmetry is near 1, Vzz's sign and axis say little."]}, "run_times": {"this_property": ["r²SCAN single point with electric field gradients (11 atoms, 576 k-points): 2.9 min on 4 vCPUs (Intel Xeon).", "r²SCAN single point with electric field gradients on a coarser k-mesh as a check (11 atoms, 288 k-points): 2.4 min on 4 vCPUs (Intel Xeon).", "r²SCAN single point (11 atoms, 288 k-points): 34 s on 16 vCPUs (AMD EPYC).", "Together these used 30 vCPU-minutes."]}}